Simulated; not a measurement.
{"formula": "CuNiRhS4", "space_group": "Imma", "property": "plasma frequency and Fermi velocity", "method": {"name": "r²SCAN", "program": "The DFT code and BoltzTraP2 26.3.1", "known_error": "In our tests on 28 metals, its plasma frequencies missed the measured ones by 13% in the median and were mostly too high, most of all in the magnets Fe and FeSn, at 1.7 and 2.6 times the measured."}, "notes": ["BoltzTraP2 interpolated the bands from 428 irreducible k-points. The sums over the Fermi surface are at 300 K, without spin–orbit coupling. The plasma frequency is Drude's, unscreened. All electrons are taken to have one mean free path λ, which isn't calculated. Correlations that make electrons heavier are left out."], "structure": {"cell": {"a": 6.835, "b": 6.874, "c": 9.653}, "sites": [["Cu", "4e", 0, 0.25, 0.6239], ["Ni", "4c", 0.25, 0.25, 0.25], ["Rh", "4a", 0, 0, 0], ["S", "8h", 0, 0.0265, 0.2435], ["S", "8i", 0.2328, 0.25, 0.0142]], "relaxed_in": "r²SCAN", "starting_structure": "a calculated one from the Alexandria database"}, "values": {"plasma_frequency_eV": 1.12, "rms_fermi_velocity_1e5_m_per_s": 1.63, "resistivity_times_mean_free_path_1e-16_ohm_m2": 79.4, "lowest_plasma_frequency_eV": 0.95, "highest_plasma_frequency_eV": 1.27, "resistivity_times_mean_free_path_along_best_axis_1e-16_ohm_m2": 65.4, "resistivity_times_mean_free_path_along_worst_axis_1e-16_ohm_m2": 95.2}, "ground_state": {"method": "r²SCAN", "program": "dft", "energy_above_hull_meV_per_atom": 0, "magnetic_order": "none"}, "notes_on_the_results": {"notes": ["The plasma frequency is 1.27 eV along a, 1.13 along b and 0.95 along c, with a root mean square of 1.12. On their own k-mesh, these sums have 0.29 states per eV and atom at the Fermi level.", "The resistivity times λ is 65.4 × 10⁻¹⁶ Ω m² along a, 83.3 along b and 95.2 along c, with a harmonic mean of 79.4."]}, "run_times": {"this_property": ["r²SCAN single point with band energies, 5 runs (14 atoms, 192 k-points): from 8 s (bands at 64 k-points) to 55 s (bands at 428 k-points) on 16 vCPUs, summing to 2.1 min.", "BoltzTraP2, band interpolation and Boltzmann transport, 3 runs (14 atoms, 6 bands): from 3 s (64 irreducible k-points) to 3 s (428 irreducible k-points) on 4 vCPUs (Intel Xeon), summing to 9 s.", "Together these used 35 vCPU-minutes."]}}